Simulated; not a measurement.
{"formula": "Rb3CeP2Se8", "space_group": "P2_1/c", "property": "Bader charges", "method": {"name": "r²SCAN+rVV10, with Bader's analysis of the density", "program": "our DFT code", "known_error": "In our tests on over 100 crystals, our DFT code's and VASP's mean charges of an element differed by 0.01 e in the median, and by about 0.3 e at most, in perchlorates, where our DFT code's match a calculation with all the electrons."}, "notes": ["Sites are numbered by element in the order of the structure's list, and are given only where an element's atoms differ by 0.05 e or more.", "A Bader charge is not an oxidation state: in a salt it's usually smaller, and in an alloy it also counts how the atoms share the space.", "Our own script averages the atoms' charges, and gives any maximum of the density on a bond between two like atoms of a non-metal or metalloid to those atoms.", "The remaining notes are on the crystal's structure and ground state.", "r²SCAN leaves the 4f electron of trivalent Ce at the Fermi level, which can make an insulator a metal. A partly filled 4f shell has several states in r²SCAN, and a calculation can end in one that is up to 0.1 eV per atom above the lowest.", "r²SCAN+rVV10 can choose the wrong magnetic order, or give one to a crystal that really has none."], "caution": "The crystal's structure or ground state is in some doubt; see the notes after the results.", "structure": {"cell": {"a": 9.513, "b": 18.127, "c": 10.016, "beta": 89.34}, "sites": [["Rb", "4e", 0.0995, 0.2089, 0.141], ["Rb", "4e", 0.2352, 0.0315, 0.5182], ["Rb", "4e", 0.3969, 0.7036, 0.858], ["Ce", "4e", 0.2755, 0.5129, 0.4705], ["P", "4e", 0.0273, 0.5991, 0.7237], ["P", "4e", 0.4962, 0.1054, 0.243], ["Se", "4e", 0.0409, 0.0217, 0.1813], ["Se", "4e", 0.0732, 0.6272, 0.9294], ["Se", "4e", 0.1734, 0.6567, 0.5869], ["Se", "4e", 0.1907, 0.1298, 0.8286], ["Se", "4e", 0.277, 0.6177, 0.2269], ["Se", "4e", 0.3757, 0.182, 0.3652], ["Se", "4e", 0.4511, 0.5149, 0.7505], ["Se", "4e", 0.4627, 0.1257, 0.0268]], "relaxed_in": "r²SCAN+rVV10", "starting_structure": "a calculated one from the Materials Project"}, "values": {"mean_charges_e": {"Rb": 0.82, "Ce": 1.82, "P": 0.53, "Se": -0.67}, "charges_of_unlike_sites_e": {"Se1": -0.72, "Se2": -0.64, "Se3": -0.66, "Se4": -0.68, "Se5": -0.64, "Se6": -0.65, "Se7": -0.71, "Se8": -0.67}, "mean_basin_volumes_Å3": {"Rb": 29.3, "Ce": 21.2, "P": 14.6, "Se": 36.5}}, "ground_state": {"method": "r²SCAN+rVV10", "program": "our DFT code", "energy_above_hull_meV_per_atom": 0, "magnetic_order": "antiferromagnetic", "kind_of_order_is_decided_in_this_method": false}, "notes_on_the_results": {"notes": ["The remaining notes are on the crystal's structure and ground state.", "The magnetic order is undecided, since the lowest states are too close to rank with confidence.", "Beside the open 4f shell of trivalent Ce, the gap in r²SCAN+rVV10 usually opens at the 4f levels, and one of this size was typically a third of HSE06's in our tests."]}, "run_times": {"this_property": ["Our DFT code, r²SCAN+rVV10 single point with Bader charges, with its SCF unconverged (56 atoms, 24 k-points, spin-polarised): 30 min on 16 vCPUs (AMD EPYC).", "Our DFT code, r²SCAN+rVV10 single point with Bader charges (56 atoms, 24 k-points, spin-polarised): 50 min on 32 vCPUs (Intel Xeon).", "Together these used 35 vCPU-hours."]}}